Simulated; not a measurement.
{"formula": "Cs3ScSb2Te6", "space_group": "C2/m", "property": "relaxed structure and formation energy", "method": {"name": "r²SCAN+rVV10", "program": "dft"}, "notes": ["A learned potential took the relaxation's first steps, and DFT finished it. No distortion of lower symmetry was looked for, except any that an order of spins or orbitals brings, so the crystal may be unstable against one.", "The values with spin–orbit coupling rest on a further run, with no atom moved. All the others leave it out.", "The hull is built from a list of measured and predicted phases of these elements, in the same method. Most of those were relaxed by a learned potential and then loosely by DFT, which in a few left the potential's cell as it was.", "In our tests the cohesive energies of 22 transition metals missed by 0.4 eV per atom on average, and a compound carries its elements' errors in proportion.", "A label such as Cs1 counts that element's sites, in the structure's order.", "The formation energy is relative to bcc Cs, hcp Sc (ferromagnetic in r²SCAN+rVV10, unlike the real metal; the moments lower that metal by about 40 meV per Sc atom), rhombohedral Sb and trigonal Te.", "Our list of phases has no other structure of this formula, so none was compared.", "The gap in r²SCAN+rVV10 is typically 20 to 30% too narrow, by our tests.", "With spin–orbit coupling a gap in r²SCAN+rVV10 is usually too narrow, so it needn't be nearer the real one than the gap without."], "structure": {"cell": {"a": 7.71, "b": 13.347, "c": 9.178, "beta": 106.24}, "sites": [["Cs", "2a", 0, 0, 0], ["Cs", "4g", 0, 0.3288, 0], ["Sc", "2d", 0, 0.5, 0.5], ["Sb", "4h", 0, 0.1662, 0.5], ["Te", "4i", 0.2403, 0, 0.6872], ["Te", "8j", 0.2226, 0.3389, 0.6852]], "relaxed_in": "r²SCAN+rVV10", "before_relaxation": {"source": "a calculated one from the Alexandria database", "space_group": "C2/m", "cell": {"a": 7.836, "b": 13.568, "c": 9.23, "beta": 106.43}, "sites": [["Cs", "2a", 0, 0, 0], ["Cs", "4g", 0, 0.3296, 0], ["Sc", "2d", 0, 0.5, 0.5], ["Sb", "4h", 0, 0.1663, 0.5], ["Te", "4i", 0.2403, 0, 0.6845], ["Te", "8j", 0.2216, 0.3394, 0.6832]]}}, "values": {"formation_energy_eV_per_atom": -0.912, "energy_above_hull_meV_per_atom": 11, "cohesive_energy_eV_per_atom": 3.18, "band_gap_eV": 1.45, "gap_is_direct": false, "least_direct_gap_eV": 1.55, "density_g_per_cm3": 5.32, "volume_Å3_per_atom": 37.78, "magnetic_order": "none", "formation_energy_with_spin_orbit_eV_per_atom": -0.903, "band_gap_with_spin_orbit_eV": 1.33, "least_direct_gap_with_spin_orbit_eV": 1.44, "dimensions_of_bonding": 3, "is_polar": false, "nearest_neighbours_Å": {"Sc–Te": 2.97, "Sb–Te": 3.08, "Cs–Te": 3.75}, "neighbours": {"Cs1": "6 Te (4 at 3.75 and 2 at 3.83 Å)", "Cs2": "6 Te (2 at 3.75, 2 at 3.78 and 2 at 3.80 Å)", "Sc": "6 Te (4 at 2.97 and 2 at 2.98 Å) [ScTe₆ octahedron]", "Sb": "6 Te (2 at 3.08 and 4 at 3.09 Å) [SbTe₆ octahedron, angles 83 to 94°]", "Te1": "1 Sc at 2.98 Å, 2 Sb at 3.09 Å and 3 Cs (2 at 3.78 and 1 at 3.83 Å)", "Te2": "1 Sc at 2.97 Å, 2 Sb at 3.08 and 3.09 Å and 3 Cs (2 at 3.75 and 1 at 3.80 Å)"}, "lowest_mixture_of_other_formulas": [{"formula": "CsSbTe2", "space_group": "P2_1/c", "share_of_atoms": 0.667, "formation_energy_eV_per_atom": -0.643, "structure_is_by_analogy": true}, {"formula": "CsScTe2", "space_group": "P6_3/mmc", "share_of_atoms": 0.333, "formation_energy_eV_per_atom": -1.485, "structure_is_from": "Alexandria"}], "energy_above_that_mixture_meV_per_atom": 11}, "notes_on_the_results": {"notes": ["Through its 6 Te, Sc shares edges with 6 Sb. Through its 6 Te, Sb shares edges with 3 Sc and 3 Sb. That count leaves out Cs.", "No moments survive from a start with parallel spins.", "The band gap is indirect, from the zone-boundary point k = (0, 1, 0.5) to the zone-boundary point k = (0, 0, 0.5). The least direct gap lies at the zone-boundary point k = (0, 0, 0.5). Here k is in the reciprocal axes of the conventional cell."], "on_the_method": {"known_error": "On compounds with a large volume per atom in our tests, it missed measured formation enthalpies by 0.06 eV per atom and volumes by 1.7% on average. Its competing phases and elements may have used any of our builds. Put on one zero, their energies agreed within 0.13 meV per atom in nine of ten, but about one magnetic run in fifty ended in another state."}}, "run_times": {"relaxation_and_ground_state": ["The learned potential PET-MAD, first guess at the structure, which DFT may not use (12 atoms): 12 s on 4 vCPUs (AMD EPYC).", "r²SCAN+rVV10 single point, 2 runs (12 atoms): 16 s (16 k-points) and 27 s (3×3×3 k-mesh, spin-polarised) on 4 vCPUs (Intel Xeon).", "r²SCAN+rVV10 relaxation, 2 runs (12 atoms): 15 s (3×3×3 k-mesh, 6 steps) and 23 s (100 k-points, 2 steps) on 16 vCPUs (Intel Xeon).", "r²SCAN+rVV10 single point with band energies (12 atoms, 3×3×3 k-mesh, bands at 65 k-points): 15 s on 16 vCPUs (Intel Xeon).", "r²SCAN+rVV10 single point with band energies (12 atoms, 3×3×3 k-mesh, bands at 17 k-points): 23 s on 4 vCPUs (Intel Xeon).", "r²SCAN+rVV10+SOC single point with band energies, 2 runs (12 atoms, 16 k-points): 20 s (bands at 8 k-points) and 20 s (with a search for the band edges over many further k-points) on 16 vCPUs (Intel Xeon).", "Together these used 30 vCPU-minutes."]}}